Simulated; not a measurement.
{"formula": "LiCo2O4", "space_group": "C2/c", "property": "magnetic ground state among collinear orders", "method": {"name": "r²SCAN+U (U = 2.3 eV on Co)", "program": "dft", "known_error": "On oxides and halides with a U in our tests, it told rightly whether a magnet has a net moment or is an antiferromagnet in 158 of 184, missed measured ordered moments by 0.3 μB on average, and gave an order to 10 of 11 that really have none. Its competing phases and elements may have used one too. Put on one zero, their energies agreed within 0.13 meV per atom in nine of ten, but about one magnetic run in fifty ended in another state."}, "notes": ["The moments are spins alone, and a site's is that within a sphere whose radius is about 0.4 of its atom's shortest bond.", "A label such as Co2 counts that element's sites, in the structure's order.", "In our tests on oxides, the gap in r²SCAN with a U missed measured ones by 0.5 eV on average, and was about as often too wide as too narrow.", "With a U, an order of the d orbitals can distort a crystal far more than it really does."], "caution": "Some of these results are doubtful; see the notes after them.", "structure": {"cell": {"a": 7.908, "b": 7.907, "c": 5.656, "beta": 134.32}, "sites": [["Li", "4e", 0, 0.3799, 0.25], ["Co", "4a", 0, 0, 0], ["Co", "4c", 0.25, 0.25, 0], ["O", "8f", 0.0002, 0.2408, 0.5297], ["O", "8f", 0.2238, 0.0156, 0.9671]], "relaxed_in": "r²SCAN+U (U = 2.3 eV on Co)", "starting_structure": "a calculated one from the Open Quantum Materials Database"}, "values": {"magnetic_order": "antiferromagnetic", "kind_of_order_is_decided_in_this_method": true, "net_moment_μB_per_formula_unit": 0.0, "site_moments_μB": {"Co2": [1.02, -1.02], "O1": [0.05, -0.05]}, "list_of_orders": [{"order": "the ground state's order (spins opposed in all of the Co2–Co2 pairs at 2.83 Å, none at 4.86 Å and all at 5.59 Å)", "energy_meV_per_magnetic_atom": -4.5}, {"order": "spins opposed in half of the Co2–Co2 pairs at 2.83 Å, half at 4.86 Å and all at 5.59 Å", "energy_meV_per_magnetic_atom": -3.3}, {"order": "spins opposed in all of the Co2–Co2 pairs at 2.83 Å, half at 4.86 Å and half at 5.59 Å", "energy_meV_per_magnetic_atom": -3.2}, {"order": "spins opposed in half of the Co2–Co2 pairs at 2.83 Å, half at 4.86 Å and half at 5.59 Å", "energy_meV_per_magnetic_atom": -2.1}, {"order": "parallel spins", "energy_meV_per_magnetic_atom": 0}]}, "ground_state": {"method": "r²SCAN+U", "program": "dft", "energy_above_hull_meV_per_atom": 7}, "notes_on_the_results": {"notes": ["By their coarse meshes of k-points, the list's energies can be several meV off.", "The crystal's relaxation began in space group Fd-3m with 14 atoms in the primitive cell, and didn't keep that symmetry.", "Spins are opposed in all of the Co2–Co2 pairs at 2.83 Å. The spins form alternating (100) layers, 2.8 Å apart. In the usual cubic axes of the undistorted crystal, they are (110) layers.", "This is the lowest state found from 15 collinear starts. The list's distances and energies, per magnetic atom, are from rougher runs with fewer k-points, on the structure relaxed from parallel spins. With the two compared states relaxed and with the full k-points, this state lies 4.6 meV per magnetic atom below parallel spins. The list leaves out further states, from −1.7 up. The atoms that count as magnetic here are half of the Co.", "The electrons with a U may settle in several states, and this is the lowest that a search found in this cell. The orbitals with a U have less symmetry than the starting structure, and the atoms were free to follow. A run that starts from free atoms' orbitals, with high parallel spins, ends instead in a metal. That lies 172 meV per atom above the lowest state that a search of the orbitals finds, with both on a starting guess that a learned potential had relaxed and DFT hadn't."]}}